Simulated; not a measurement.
{"film": "amorphous InGaZnO₄ (cooled at 270 K/ps)", "defect": "an oxygen vacancy", "method": "Plane-wave PAW DFT in VASP 6.6.1, with the potentials In_d, Ga_d_GW, Zn, O and H, at 450 eV, in a periodic amorphous cell of about 72 metal atoms, made self-consistent at the one k-point (¼, ¼, ¼). Each run begins with a rough one in PBEsol, which in a charged cell gives a BRMIX warning, as it starts from neutral atoms. Every run is a single point at a structure that r²SCAN relaxed in our DFT code, in a cell that a learned potential had quenched. A defect's structure is a minimum from a search about one site. It needn't be the lowest there, nor its charge the stable one. The cell has one defect for about 100 O, and a uniform background cancels any charge. Its O are matched to the perfect film's by the least movement, which also names any vacant site, and a distance from the defect is from the nearest of that site and its H. r²SCAN and LAK are meta-GGAs, and HSE06 is a screened hybrid. A hyperfine coupling, as ESR or ENDOR sees it, is between the cell's one unpaired electron and a nucleus, with the atoms at rest, scalar relativity and no spin–orbit coupling. It has an isotropic (Fermi contact) part and a dipolar one, and its principal values include both. The core's polarisation is included for O, and left out for the metals. The nuclear g-factors are 5.586 for ¹H, −0.758 for ¹⁷O, 1.231 for ¹¹⁵In, 1.344 for ⁶⁹Ga and 0.350 for ⁶⁷Zn, from PySCF's table. An atom's spin is that within its own sphere, so the atoms' spins add up to less than one, and H's small sphere holds only about 37% of a neutral H atom's. The spread is the share of the atoms over which the spin lies, by the participation ratio of their spins' sizes. The pattern's standard deviation is that in field of all the ESR lines together, resolved splittings included, from the couplings of all the cell's In, Ga and H, taken as those isotopes, over all directions, at a g of 2 and in a much greater field. It isn't one line's width, and where one nucleus gives most of it, ESR may see separate lines. In, Ga and Zn count as bonded to O within 2.65, 2.35 and 2.5 Å, and to H within 2.45, 2.2 and 2.25, and H to O within 1.3.", "film's_making": "The film is modelled by 8 cubic, periodic and stoichiometric cells of 168 atoms, with no surface and no hydrogen of their own. A learned potential cooled each from a melt, at 270 K/ps from 1,900 to 700 K, at no pressure. r²SCAN relaxed the cells to zero pressure, though a cube keeps a shear stress of about 1 GPa, and aged them: it put a vacancy (neutral, and +2) or a proton at each O, or a hydride beside each metal atom, relaxed, undid that and relaxed again, and kept any form that was over 0.04 eV lower with no O–O or metal–metal bond. A wider search can still find lower ones. A sputtered or ALD film isn't made so, and its structure may differ.", "known_errors": "Such a form is almost never the stable one, and many sites have none. Of about 2,100, 99% lay over the mean of the two neighbouring charges in HSE06, and a neutral H atom by 1.7 to 3.2 eV. In eight small radicals in r²SCAN, each element's largest principal values were on average within 3% of those of PySCF with all electrons. In another, whose spin lies in a p orbital of O, r²SCAN's isotropic part there was 50% too large, and HSE06's 4%. At a Zn with spin in its d shell, the core's term that is left out can exceed the isotropic coupling. In six defects' cells in r²SCAN, four k-points moved the largest isotropic coupling by at most 3%, though in three the gap closed, so a larger cell, which wasn't tried, might not hold the electron so. LAK's and HSE06's values are at r²SCAN's structure, and would differ at their own. No second code has repeated a film.", "lab_check": "Against the largest principal values at ten nuclei, of interstitial Zn in ZnSe, H in CaF₂, muonium in MgO and the radicals ZnH, GaO and InO, HSE06's median miss was 5%, with eight within 30%, which passes our bars of 15% and three quarters. r²SCAN's was 5%, and LAK's 6%. But the only Ga and In among them, in GaO and InO, were 46 and 68% too small in HSE06, 30 and 44% in r²SCAN, and 10 and 12% in LAK. We found no measured coupling of a vacancy, or in a film.", "series": "Hyperfine couplings: oxygen vacancies in amorphous InGaZnO₄ (cooled at 270 K/ps)", "cell": {"name": "cell 2, site 146", "atoms_with_no_defect": "In24 Ga24 Zn24 O96", "side_Å": 13.05, "film's_density_g/cm³": 5.75}, "charge": "+1", "metals_about_the_vacant_site_in_the_perfect_film": "InGaZn2", "atoms_within_4_Å_of_the_defect_or_described_below,_by_their_numbers_in_this_cell,_xyz_in_Å": "the vacant site: 0.00 0.00 0.00; Ga 26: -1.11 0.42 1.47; In 21: 0.84 1.72 -1.04; Zn 59: -1.35 -0.77 -1.83; O 159: -1.24 1.14 -1.85; Zn 63: 2.39 -0.93 0.03; O 88: 2.26 0.32 -1.41; O 87: -2.76 0.43 0.48; O 109: -1.16 -1.17 2.33; O 76: 2.41 -0.19 1.69; O 155: 1.28 2.71 0.72; Ga 41: -2.74 1.75 -0.82; O 92: 2.20 -2.60 -0.76; O 79: -1.51 1.87 2.56; O 125: -0.18 -1.59 -3.18; O 122: -2.18 -2.39 -1.52; In 8: 2.74 1.87 1.92; Zn 69: 1.56 -2.57 -2.55; O 113: -2.20 3.32 -0.05; Ga 34: -4.28 -0.12 1.43; In 4: 4.01 0.70 -2.54", "electrons": "one more than O²⁻, OH⁻, H⁻ and H₂ need", "spin's_spread": {"r²SCAN": 0.039, "LAK": 0.04, "HSE06": 0.034}, "atom_with_the_most_spin_in_its_sphere": {"r²SCAN": "Ga 26", "LAK": "Ga 26", "HSE06": "Ga 26"}, "nuclei,_which_are_any_H_and_the_atoms_with_the_most_spin_or_contact_density": [{"nucleus": "⁶⁹Ga of atom 26", "neighbours": "O at 1.81, 1.85 and 1.92 Å; nearest metal Ga at 3.10 Å", "from_the_defect_Å": 1.89, "in_the_perfect_film": "O at 1.80, 1.84, 1.85 and 1.91 Å; nearest metal Zn at 3.11 Å", "moved_from_there_Å": 0.14, "spin_in_s,_p_and_d": {"r²SCAN": "0.106 0.104 0.005", "LAK": "0.109 0.102 0.004", "HSE06": "0.108 0.105 0.007"}, "isotropic_coupling_MHz": {"r²SCAN": 2061, "LAK": 2145, "HSE06": 2072}, "principal_values_MHz": {"r²SCAN": [1994, 1996, 2193], "LAK": [2074, 2076, 2286], "HSE06": [2003, 2005, 2208]}}, {"nucleus": "¹⁷O of atom 109", "neighbours_(and_how_many_O_each_metal_has)": "Ga at 1.81 Å (3 O), Zn at 1.98 Å (4 O), In at 2.12 Å (5 O)", "from_the_defect_Å": 2.85, "in_the_perfect_film": "Ga at 1.80 Å (4 O), Zn at 1.94 Å (4 O), In at 2.12 Å (5 O)", "moved_from_there_Å": 0.14, "spin_in_s,_p_and_d": {"r²SCAN": "0.005 0.051 0.000", "LAK": "0.005 0.058 0.000", "HSE06": "0.005 0.049 0.000"}, "isotropic_coupling_MHz": {"r²SCAN": -44.9, "LAK": -47.6, "HSE06": -43.7}, "principal_values_MHz": {"r²SCAN": [-34.3, -34.9, -65.6], "LAK": [-36.8, -37.3, -68.8], "HSE06": [-33.2, -34.0, -63.8]}}, {"nucleus": "¹⁷O of atom 155", "neighbours_(and_how_many_O_each_metal_has)": "In at 2.07 Å (6 O), In at 2.07 Å (4 O), In at 2.17 Å (6 O)", "from_the_defect_Å": 3.09, "in_the_perfect_film": "In at 2.06 Å (6 O), In at 2.11 Å (5 O), In at 2.13 Å (6 O)", "moved_from_there_Å": 0.06, "spin_in_s,_p_and_d": {"r²SCAN": "0.004 0.045 0.000", "LAK": "0.004 0.048 0.000", "HSE06": "0.004 0.042 0.000"}, "isotropic_coupling_MHz": {"r²SCAN": -36.0, "LAK": -38.3, "HSE06": -36.6}, "principal_values_MHz": {"r²SCAN": [-26.8, -27.5, -53.8], "LAK": [-29.1, -29.7, -55.9], "HSE06": [-27.6, -28.3, -53.8]}}, {"nucleus": "¹¹⁵In of atom 21", "neighbours": "O at 2.03, 2.04, 2.07 and 2.31 Å; nearest metal In at 3.18 Å", "from_the_defect_Å": 2.18, "in_the_perfect_film": "O at 2.05, 2.05, 2.11, 2.20 and 2.39 Å; nearest metal Zn at 3.03 Å", "moved_from_there_Å": 0.05, "spin_in_s,_p_and_d": {"r²SCAN": "0.012 0.012 0.006", "LAK": "0.010 0.010 0.005", "HSE06": "0.014 0.013 0.006"}, "isotropic_coupling_MHz": {"r²SCAN": 375, "LAK": 290, "HSE06": 385}, "principal_values_MHz": {"r²SCAN": [357, 358, 412], "LAK": [270, 272, 327], "HSE06": [363, 366, 426]}}, {"nucleus": "⁶⁹Ga of atom 34", "neighbours": "O at 1.79, 1.85, 1.87 and 1.89 Å; nearest metal Zn at 3.12 Å", "from_the_defect_Å": 4.51, "in_the_perfect_film": "O at 1.79, 1.86, 1.86 and 1.89 Å; nearest metal Zn at 3.11 Å", "moved_from_there_Å": 0.04, "spin_in_s,_p_and_d": {"r²SCAN": "0.003 0.003 0.001", "LAK": "0.003 0.003 0.001", "HSE06": "0.003 0.003 0.001"}, "isotropic_coupling_MHz": {"r²SCAN": 61.2, "LAK": 56.5, "HSE06": 55.6}, "principal_values_MHz": {"r²SCAN": [58.5, 58.6, 66.3], "LAK": [53.8, 53.9, 62.0], "HSE06": [53.0, 53.1, 60.9]}}, {"nucleus": "¹¹⁵In of atom 4", "neighbours": "O at 2.11, 2.12, 2.12, 2.17 and 2.21 Å; nearest metal Zn at 3.13 Å", "from_the_defect_Å": 4.8, "in_the_perfect_film": "O at 2.06, 2.13, 2.14, 2.17 and 2.22 Å; nearest metal Zn at 3.14 Å", "moved_from_there_Å": 0.07, "spin_in_s,_p_and_d": {"r²SCAN": "0.001 0.001 0.001", "LAK": "0.001 0.001 0.001", "HSE06": "0.002 0.001 0.001"}, "isotropic_coupling_MHz": {"r²SCAN": 43.4, "LAK": 36.6, "HSE06": 42.0}, "principal_values_MHz": {"r²SCAN": [41.5, 41.8, 47.0], "LAK": [34.6, 34.8, 40.3], "HSE06": [40.1, 40.2, 45.6]}}], "ESR_pattern's_standard_deviation_mT": {"whole": {"r²SCAN": 91.3, "LAK": 91.0, "HSE06": 92.1}, "without_the_nucleus_that_adds_most": {"r²SCAN": 39.3, "LAK": 30.5, "HSE06": 40.2}}, "run_times": ["r²SCAN single point with spin, and hyperfine couplings, in VASP (167 atoms): 2,337 s on 16 vCPUs (AMD EPYC).", "LAK single point with spin, and hyperfine couplings, in VASP (167 atoms): 2,284 s on 16 vCPUs (AMD EPYC).", "HSE06 single point with spin, and hyperfine couplings, in VASP (167 atoms): 4,491 s on 32 vCPUs (AMD EPYC)."]}